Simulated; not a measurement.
{"formula": "Cd2TeS", "space_group": "I-42d", "property": "piezoelectric response", "method": {"name": "r²SCAN+rVV10, from the Berry phases and stresses of strained cells, the Born charges and the vibrations at Γ, at 0 K, with the response to a field in r²SCAN", "program": "dft", "known_error": "In our tests of r²SCAN on three crystals like wurtzite, d₃₃ was 2 to 20% from the measured one, and a soft crystal's coefficients, or those whose electrons' and atoms' parts largely cancel, can be much further off."}, "notes": ["The coefficients are the independent ones of one domain, in Voigt's notation, with x along a and y in the plane of a and b. e is for a held strain, and d for a free crystal.", "The values leave out spin–orbit coupling.", "The remaining notes are on the crystal's structure and ground state.", "Without spin–orbit coupling, a narrow gap in r²SCAN+rVV10 of a compound of Sb, Te, Hg or Tl can be too wide as well as too narrow.", "With spin–orbit coupling a gap in r²SCAN+rVV10 is usually too narrow, so it needn't be nearer the real one than the gap without."], "caution": "Some of these results are doubtful; see the notes after them.", "values": {"largest_longitudinal_e_C_per_m2": 0.22, "largest_longitudinal_d_pC_per_N": 5.0, "largest_shear_d_pC_per_N": 9.2, "size_of_hydrostatic_d_pC_per_N": 0.0, "largest_longitudinal_g_mV_m_per_N": 55.1, "largest_thickness_coupling_k2_percent": 0.7, "largest_shear_thickness_coupling_k2_percent": 2.1, "largest_clamped_film_e31f_C_per_m2": 0.22, "largest_harvesting_figure_GPa": 0.5, "e_C_per_m2": {"e14": -0.21, "e36": -0.16}, "d_pC_per_N": {"d14": -9.2, "d36": -7.8}, "elastic_constants_GPa": {"C11": 63.0, "C12": 46.0, "C13": 46.6, "C33": 63.0, "C44": 22.5, "C66": 20.7}}, "structure": {"cell": {"a": 6.185, "c": 12.311}, "sites": [["Cd", "8d", 0.2867, 0.25, 0.125], ["Te", "4a", 0, 0, 0], ["S", "4b", 0, 0, 0.5]], "relaxed_in": "r²SCAN+rVV10", "starting_structure": "a calculated one from the Alexandria database"}, "ground_state": {"method": "r²SCAN+rVV10", "program": "dft", "energy_above_hull_meV_per_atom": 19, "magnetic_order": "none"}, "notes_on_the_results": {"notes": ["The longitudinal e is largest in size along (x, y, z) = (0.58, 0.58, 0.58), at −0.22 C/m². Of that, +0.71 comes from the electrons with the atoms held, and −0.93 from the atoms' shifts.", "A plate's most nearly longitudinal thickness vibration has a coupling k² of up to 0.7%, with the plate's normal along (x, y, z) = (0.58, 0.58, 0.57). Along it, the static permittivity with the cell held is 10.1, and the stiffness against stretching is 81 GPa. A shear thickness vibration's k² is up to 2.1%, with the normal along the lattice's [110]. Its motion is along (x, y, z) = (0.00, 0.00, 1.00), with an e of 0.21 C/m² in size and a stiffness at zero field of 22.5 GPa. The static permittivity along that normal is 10.1.", "In a film that its substrate holds in the plane, the transverse coefficient e₃₁,f, which is the charge on its faces for a stretch in the plane, is up to 0.22 C/m² in size, with the film's normal along (x, y, z) = (0.57, 0.57, 0.59). With that normal, e₃₁,f is +0.22 C/m² for a stretch along (x, y, z) = (−0.42, −0.42, 0.81), against +0.20 for one across that. Of the +0.22, −0.67 comes from the electrons with the atoms held, and +0.89 from the atoms' shifts. The harvesting figure e₃₁,f²/ε is up to 0.5 GPa, with the normal along (x, y, z) = (0.57, 0.57, 0.59), where the film's relative permittivity is 10.2.", "In size, the largest longitudinal d is 5.0 pC/N, along (x, y, z) = (0.58, 0.58, 0.58). The largest voltage coefficient g of a plate with electrodes on its faces, which is d over the free crystal's permittivity, both along its normal, is 55.1 mV m/N, along (x, y, z) = (0.58, 0.58, 0.58). The largest shear coefficient of any cut is 9.2 pC/N in size, with the field along a, and the shear in the plane normal to the field. The crystal isn't polar, so an equal pressure on all sides gives no polarisation.", "The electrons' and the atoms' parts largely cancel, so e and the figures that follow from it are rough.", "The remaining notes are on the crystal's structure and ground state.", "Learned potentials relaxed some other structures of this formula and put them higher, and DFT didn't calculate them, so one may still be lower."]}, "run_times": {"this_property": ["r²SCAN+rVV10 finite-difference Γ-point phonons with their ground state (8 atoms, 5×5×5 k-mesh): 59 s on 16 vCPUs (AMD EPYC).", "r²SCAN DFPT permittivity and Born charges with their ground state (8 atoms, 5×5×5 k-mesh, 7×7×7 k-mesh for the density and further k-points of its own for the field's response): 42 s on 16 vCPUs (AMD EPYC).", "r²SCAN+rVV10 single point with Berry-phase polarisation, 3 runs (8 atoms, 6×6×6 k-mesh): 58 to 74 s each on 4 vCPUs (AMD EPYC), summing to 3.4 min.", "r²SCAN+rVV10 single point with Berry-phase polarisation, 2 runs (8 atoms, 6×6×6 k-mesh): 39 to 40 s each on 16 vCPUs (AMD EPYC).", "Together these used 61 vCPU-minutes."]}}